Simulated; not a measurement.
{"formula": "CaY2S4", "space_group": "Pnma", "property": "point defect", "of": {"defect": "interstitial H"}, "method": {"name": "DD-RSH-CAM supercell at one k-point, with the atoms held where r²SCAN left them after a search in PBEsol, and corrected for its size", "program": "VASP 6.6.1, with our DFT code for the band gap and the permittivities, and pydefect 0.10.1 for the correction", "known_error": "Hydrogen's levels were 0.13 eV from measured ones on average in eight semiconductors."}, "notes": ["Charges from +1 to −1 were calculated, in a supercell of 84 atoms whose images lie 11.7 Å apart. There, at one mean-value k-point, away from Γ, VASP relaxed eleven defect structures with PBEsol, and then, with r²SCAN, the best at each charge that the defect held. A relaxation stops, often at its first step in the second functional, once it is predicted to gain under 4 meV more in the first or 8 meV in the second, and that gain is counted. One that runs out of steps may have up to 50 meV left. The size correction (after Kumagai and Oba) uses a static permittivity of 14.3 to 15.5 by axis.", "Only its likeliest places were calculated, so a lower one may have been missed. Only the nearest neighbours are listed, so longer bonds may be left out.", "The remaining notes are on the crystal's structure and ground state.", "The gap in r²SCAN is typically 20 to 30% too narrow, by our tests."], "caution": "The crystal's structure or ground state is in some doubt; see the notes after the results.", "values": {"host_band_gap_eV": 2.98, "stable_charges": [1, -1], "transition_levels": [{"charges": "+1/-1", "above_valence_band_eV": 2.29, "below_conduction_band_eV": 0.69}]}, "structure": {"cell": {"a": 12.997, "b": 3.898, "c": 13.133}, "sites": [["Ca", "4c", 0.1298, 0.25, 0.0819], ["Y", "4c", 0.3541, 0.25, 0.2967], ["Y", "4c", 0.3917, 0.25, 0.9168], ["S", "4c", 0.0288, 0.25, 0.8824], ["S", "4c", 0.2442, 0.25, 0.4744], ["S", "4c", 0.2821, 0.25, 0.737], ["S", "4c", 0.4672, 0.25, 0.1173]], "relaxed_in": "r²SCAN", "starting_structure": "a calculated one from the Materials Project"}, "ground_state": {"method": "r²SCAN", "program": "our DFT code", "energy_above_hull_meV_per_atom": 0, "magnetic_order": "none"}, "notes_on_the_results": {"notes": ["VASP then ran DD-RSH-CAM on three of the defect's structures and on the perfect cell, with the atoms held. Those are the states that were stable in r²SCAN or might become so, and the hybrid hasn't tested any other charge. The valence-band top is the perfect cell's highest level, moved by r²SCAN's step from its k-point to the true top, and the gap of 3.0 eV is DD-RSH-CAM's by our DFT code. DD-RSH-CAM's share of exact exchange falls from 100% at short range to 18% at long range, which is the inverse of the crystal's electronic permittivity, and is half way between at 0.4 Å.", "As the Fermi level rises through the gap, the defect's charge goes from +1 to −1. (+1/−1) lies 2.29 eV above the valence-band top and 0.69 eV below the conduction-band bottom. It takes more than one electron at once (negative U), and there the charge 0 lies 0.66 eV higher by a hydrogen-like estimate.", "Counting from the valence-band top, the study from r²SCAN's energies, in HSE06's gap of 2.5 eV, has (+1/−1) at 1.90 eV. That puts (+1/−1) 0.56 eV below HSE06's conduction-band bottom.", "At a charge of +1, it has 1 S at 1.36 Å. At a charge of −1, it has 2 Y at 2.15 Å and 1 S at 2.58 Å.", "The remaining notes are on the crystal's structure and ground state.", "Learned potentials relaxed some other structures of this formula and put them higher, and DFT didn't calculate them, so one may still be lower."]}, "run_times": {"this_property": ["Our DFT code, r²SCAN DFPT permittivity and Born charges with their ground state (28 atoms, 24 k-points, further k-points of its own for the field's response): 6 s on one H100 GPU.", "Our DFT code, RPA@r²SCAN dielectric matrix at one q-point with its ground state (28 atoms, 2 k-points, 2,775 empty bands, 100 eV screening cutoff): 3.7 min on 16 vCPUs (AMD EPYC).", "Our DFT code, DD-RSH-CAM single point (28 atoms, 24 k-points): 3.8 min on 32 vCPUs (AMD EPYC).", "Our DFT code, r²SCAN single point (28 atoms, 20 k-points): 20 s on 4 vCPUs (AMD EPYC).", "Our DFT code, HSE06 single point (28 atoms, 24 k-points): 3.9 min on 32 vCPUs (AMD EPYC).", "Our DFT code, r²SCAN single point with band energies (28 atoms, 32 k-points, bands at 4 k-points): 10 s on 16 vCPUs (AMD EPYC).", "Our DFT code, r²SCAN DFPT Γ-point phonons, permittivity and Born charges with their ground state (28 atoms, 24 k-points, further k-points of its own for the field's response): 3.6 min on 16 vCPUs (AMD EPYC).", "pydefect, finite-size charge corrections, 13 runs: 2 to 4 s each on 4 vCPUs, summing to 29 s.", "Its runs, timed or not, include those on the perfect crystal, and the semilocal search for the defect's structures."]}}